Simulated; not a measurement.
{"formula": "Ni2Pt5B4", "space_group": "C2/m", "property": "relaxed structure and formation energy", "method": {"name": "r²SCAN", "program": "our DFT code", "known_error": "On alloys and other crystals with few anions or none in our tests, it missed measured formation enthalpies by 0.05 eV per atom and volumes by 1.5% on average. Its competing phases and elements may have used any of our builds. Put on one zero, their energies agreed within 0.13 meV per atom in nine of ten, but about one magnetic run in fifty ended in another state."}, "notes": ["A learned potential took the relaxation's first steps, and DFT finished it. No distortion of lower symmetry was looked for, except any that an order of spins or orbitals brings, so the crystal may be unstable against one.", "The values with spin–orbit coupling rest on a further run, with no atom moved. All the others leave it out. In our tests on six compounds, our DFT code and VASP differed by 0.01 eV per atom on average in the coupling's effect on the formation energy.", "The hull is built from a list of measured and predicted phases of these elements, in the same method. Most of those were relaxed by a learned potential and then loosely by DFT, which in a few left the potential's cell as it was.", "In our tests the cohesive energies of 22 transition metals missed by 0.4 eV per atom on average, and a compound carries its elements' errors in proportion.", "The states at the Fermi level are averaged over about 0.1 eV.", "A label such as Pt1 counts that element's sites, in the structure's order.", "The formation energy is relative to ferromagnetic fcc Ni, fcc Pt and α-rhombohedral B.", "Our list of phases has no other structure of this formula, so none was compared."], "values": {"formation_energy_eV_per_atom": -0.2, "energy_above_hull_meV_per_atom": 84, "cohesive_energy_eV_per_atom": 5.88, "band_gap_eV": 0.0, "states_at_fermi_level_per_eV_per_atom": 0.32, "unenhanced_sommerfeld_coefficient_mJ_per_K2_per_mol_of_atoms": 0.75, "density_g_per_cm3": 14.81, "volume_Å3_per_atom": 11.58, "magnetic_order": "none", "formation_energy_with_spin_orbit_eV_per_atom": -0.178, "band_gap_with_spin_orbit_eV": 0.0, "states_at_fermi_level_with_spin_orbit_per_eV_per_atom": 0.33, "dimensions_of_bonding": 3, "is_polar": false, "nearest_neighbours_Å": {"Ni–B": 2.05, "Pt–B": 2.13}, "neighbours": {"Ni": "4 B (1 at 2.05, 2 at 2.06 and 1 at 2.12 Å), 1 Ni at 2.44 Å and 5 Pt (1 at 2.56, 2 at 2.57 and 2 at 2.58 Å) [NiB₄ tetrahedron]", "Pt1": "4 B at 2.28 Å, 2 Ni at 2.56 Å and 6 Pt (2 at 2.90 and 4 at 2.92 Å)", "Pt2": "3 B (1 at 2.13 and 2 at 2.23 Å), 2 Ni at 2.58 Å and 4 Pt (3 at 2.85 and 1 at 2.90 Å) [2 more B at 2.82 Å]", "Pt3": "4 B (2 at 2.19, 1 at 2.26 and 1 at 2.31 Å), 2 Ni at 2.57 Å and 5 Pt (2 at 2.75, 1 at 2.85 and 2 at 2.92 Å)", "B1": "2 Ni at 2.05 and 2.12 Å and 5 Pt (2 at 2.19, 2 at 2.23 and 1 at 2.31 Å)", "B2": "2 Ni at 2.06 Å and 4 Pt (1 at 2.13, 1 at 2.26 and 2 at 2.28 Å)"}, "lowest_mixture_of_other_formulas": [{"formula": "Pt2B", "space_group": "Pnnm", "share_of_atoms": 0.682, "formation_energy_eV_per_atom": -0.285, "structure_is_by_analogy": true}, {"formula": "Ni4B3", "space_group": "Pnma", "share_of_atoms": 0.318, "formation_energy_eV_per_atom": -0.283, "structure_is_from": "the Materials Project"}], "energy_above_that_mixture_meV_per_atom": 84}, "structure": {"cell": {"a": 12.304, "b": 3.335, "c": 7.42, "beta": 123.23}, "sites": [["Ni", "4i", 0.0337, 0, 0.6882], ["Pt", "2a", 0, 0, 0], ["Pt", "4i", 0.2762, 0, 0.1748], ["Pt", "4i", 0.3555, 0, 0.6153], ["B", "4i", 0.1591, 0, 0.5881], ["B", "4i", 0.43, 0, 0.1232]], "relaxed_in": "r²SCAN", "before_relaxation": {"source": "a calculated one from the Alexandria database", "space_group": "C2/m", "cell": {"a": 12.514, "b": 3.336, "c": 7.524, "beta": 124.89}, "sites": [["Ni", "4i", 0.0381, 0, 0.6935], ["Pt", "2a", 0, 0, 0], ["Pt", "4i", 0.2694, 0, 0.171], ["Pt", "4i", 0.3571, 0, 0.6162], ["B", "4i", 0.1579, 0, 0.5862], ["B", "4i", 0.42, 0, 0.1082]]}}, "notes_on_the_results": {"notes": ["No lower state came from starting with parallel or opposed spins."]}, "run_times": {"relaxation_and_ground_state": ["The learned potential PET-OMat, first guess at the structure, which DFT may not use (11 atoms): 16 s on 4 vCPUs (AMD EPYC).", "Our DFT code, r²SCAN single point, 5 runs (11 atoms): from 15 s (288 k-points, light settings) to 26 s (81 k-points, spin-polarised) on 4 vCPUs (Intel Xeon), summing to 95 s.", "Our DFT code, r²SCAN single point, 9 runs: from 6 s (11 atoms, 288 k-points, spin-polarised, light settings) to 41 s (22 atoms, 144 k-points, spin-polarised, light settings) on 16 vCPUs, summing to 2.8 min.", "Our DFT code, r²SCAN relaxation (11 atoms, 288 k-points, 8 steps): 9 s on 16 vCPUs (AMD EPYC).", "Our DFT code, r²SCAN single point with band energies (11 atoms, 400 k-points, bands at 477 k-points): 18 s on 16 vCPUs (Intel Xeon).", "Our DFT code, r²SCAN single point with density of states (11 atoms, 144 k-points, 1,152-point k-mesh for the density of states): 16 s on 16 vCPUs (Intel Xeon).", "Our DFT code, r²SCAN+SOC single point with density of states (11 atoms, 144 k-points, 1,152-point k-mesh for the density of states): 50 s on 16 vCPUs (Intel Xeon).", "Together these used 77 vCPU-minutes."]}}